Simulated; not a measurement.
{"formula": "ScVPt2Sn2", "space_group": "Pmn2_1", "property": "surface energy and band edges", "of": {"face": "(0 1 0)", "termination": "VPtSn, with Pt at 2.12 Å beneath it as cut"}, "method": {"name": "r²SCAN on a slab, with HSE06 for the band edges that are marked so", "program": "dft", "known_error": "Magnets with a gap are untested, and on ten faces of other crystals ionisation energies were on average 0.8 eV too low in r²SCAN and 0.4 eV off in HSE06, and up to 1.7 and 1.1 too low."}, "notes": ["The slab was started in the crystal's magnetic order, and no other was tried at the face.", "The band edges given are the crystal's own.", "The surface stress is rough: in our test on one face of a metal, it went from 0.8 to 1.9 N/m with the mesh and the thickness.", "The moments are sizes, for each element's outermost atoms, however deep those lie. Each is within a sphere whose radius is about 0.4 of its atom's shortest bond, so a change in that bond at the face changes the value by that alone.", "The cut breaks 14.5 V–Sn (3.10 to 3.13 Å), 7.2 Pt–Sn (2.65 Å) and 7.2 V–Pt (2.65 Å) bonds per nm², for the two new faces together.", "The slab's atoms weren't shaken in DFT, so any distortion that orders the orbitals at the face may have been missed. In our tests with a U on six faces whose ions have a choice of orbitals, shaking lowered two surface energies, by 12 and 23%.", "The slab is bare and stoichiometric. A learned potential (PET-OMat) chose its cut and starting positions, from which r²SCAN relaxed it, with its middle held. A reconstruction may have been missed.", "The values leave out spin–orbit coupling.", "The remaining notes are on the crystal's structure and ground state.", "In an intermetallic compound, boride, carbide or silicide of a transition metal, the gap in r²SCAN can be too wide as well as too narrow.", "r²SCAN can choose the wrong magnetic order, or give one to a crystal that really has none."], "caution": "Some of these results are doubtful; see the notes after them.", "structure": {"cell": {"a": 4.424, "b": 8.802, "c": 6.247}, "sites": [["Sc", "2a", 0, 0.1239, 0], ["V", "2a", 0, 0.625, 0.0097], ["Pt", "2a", 0, 0.3842, 0.2646], ["Pt", "2a", 0, 0.8624, 0.2436], ["Sn", "2a", 0, 0.1262, 0.4949], ["Sn", "2a", 0, 0.624, 0.5198]], "relaxed_in": "r²SCAN", "starting_structure": "a calculated one from the Open Quantum Materials Database", "slab": {"atoms": 72, "thickness_A": 26.4, "surface_cell": {"a": 7.66, "b": 7.65, "gamma": 109.4}}}, "values": {"surface_energy_J_per_m2": 1.45, "ionisation_energy_eV": 4.67, "electron_affinity_eV": 4.3, "ionisation_energy_hse06_eV": 4.48, "electron_affinity_hse06_eV": 4.29, "work_function_eV": 4.5, "gap_at_face_eV": 0.0, "tensile_surface_stress_averaged_over_directions_N_per_m": -0.4, "outer_atoms_move_out_from_slab_middle_A": {"Sn": 0.14, "V": -0.19, "Pt": -0.14}, "moment_within_spheres_of_topmost_atoms_μB": {"V": 2.24}, "their_moment_within_spheres_in_the_crystal_μB": {"V": 1.45}}, "ground_state": {"method": "r²SCAN", "program": "dft", "energy_above_hull_meV_per_atom": 0, "magnetic_order": "antiferromagnetic"}, "notes_on_the_results": {"notes": ["The slab has no gap. That may be because its faces have states of their own, but also because its d or f electrons have filled other orbitals than in the crystal, so all its values are doubtful.", "HSE06 was run on a mesh that is coarse for a slab with no gap, so its band edges are less sure.", "Another cut of this face gives 1.51 J/m².", "The remaining notes are on the crystal's structure and ground state.", "In its magnetic order, a distortion shifts atoms by up to 0.01 Å, which is averaged out in the structure that is given.", "The ground state's band edges weren't searched for again with spin–orbit coupling, so its gap with that may be too wide."]}, "run_times": {"this_property": ["The learned potential PET-OMat, first guess at the structure, which DFT may not use (24 atoms): 8 s on 4 vCPUs (AMD EPYC).", "The learned potential PET-OMat, screening and relaxations of candidate slabs, 5 runs: from 95 s (at most 96 atoms, 1 face) to 3.7 min (at most 96 atoms, 12 faces) on 16 vCPUs, summing to 11 min.", "r²SCAN relaxation in a fixed cell, 10 runs (spin-polarised, cell with vacuum): from 79 s (48 atoms, 9 k-points, 5 steps) to 24 min (96 atoms, 6 k-points, 5 steps) on 16 vCPUs, summing to 68 min.", "r²SCAN relaxation in a fixed cell, 7 runs (spin-polarised, cell with vacuum): from 9.2 min (72 atoms, 20 k-points, 4 steps) to 30 min (144 atoms, 15 k-points, 6 steps) on 32 vCPUs (Intel Xeon), summing to 1.8 h.", "r²SCAN single point, 25 runs (spin-polarised): from 40 s (48 atoms, 9 k-points, cell with vacuum) to 22 min (72 atoms, 35 k-points, cell with vacuum) on 16 vCPUs (Intel Xeon), summing to 2.9 h.", "r²SCAN single point, 8 runs (spin-polarised, cell with vacuum): from 12 min (144 atoms, 8 k-points) to 27 min (144 atoms, 28 k-points) on 32 vCPUs (Intel Xeon), summing to 2.6 h.", "HSE06 single point with band energies (24 atoms, 20 k-points, bands at 3 k-points, spin-polarised): 2.9 min on 32 vCPUs (Intel Xeon).", "HSE06 single point (24 atoms, 20 k-points, spin-polarised): 39 min on 16 vCPUs (AMD EPYC).", "r²SCAN single point with band energies, 3 runs (spin-polarised): from 38 s (24 atoms, 20 k-points, bands at 1 k-point) to 10 min (72 atoms, 16 k-points, bands at 20 k-points, cell with vacuum) on 16 vCPUs (Intel Xeon), summing to 12 min.", "r²SCAN single point with band energies (96 atoms, 35 k-points, bands at 17 k-points, spin-polarised, cell with vacuum): 18 min on 32 vCPUs (Intel Xeon).", "HSE06 single point, 5 runs (spin-polarised, cell with vacuum): from 10 min (48 atoms, 9 k-points) to 28 min (72 atoms, 6 k-points) on 32 vCPUs (Intel Xeon), summing to 1.7 h.", "Together these used 287 vCPU-hours.", "These runs were for 6 cuts of its faces together."]}}